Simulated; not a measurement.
{"formula": "LaHfIn6", "space_group": "P4/mmm", "property": "electric field gradients and quadrupole couplings", "method": {"name": "r²SCAN", "program": "dft", "known_error": "In our tests on 74 crystals, 83 quadrupole couplings of various elements lay typically 10% from the measured ones, and within 25% four times in five, though small ones can be far off."}, "notes": ["The gradients are for atoms at rest. Vzz is the tensor's principal value of largest size. A coupling is the size of eQVzz/h, for the isotope's tabulated quadrupole moment Q (Stone, IAEA, INDC(NDS)-0833, 2021). A site's number counts its element's sites in the structure's order.", "Spin–orbit coupling is left out, which can move the gradients at and beside Hf and In. In our tests it moved some heavy elements' by next to nothing, and Bi's in Bi₂Se₃ by over half."], "caution": "Some of these results are doubtful; see the notes after them.", "structure": {"cell": {"a": 4.639, "c": 9.116}, "sites": [["La", "1a", 0, 0, 0], ["Hf", "1b", 0, 0, 0.5], ["In", "1c", 0.5, 0.5, 0], ["In", "1d", 0.5, 0.5, 0.5], ["In", "4i", 0, 0.5, 0.2662]], "relaxed_in": "r²SCAN", "starting_structure": "a calculated one from the Alexandria database"}, "values": {"sites": {"La": {"Vzz_1e21_V_per_m2": 4.95, "asymmetry": 0.0, "isotope": "139La", "quadrupole_coupling_size_MHz": 24.6, "highest_NQR_line_MHz": 5.28}, "Hf": {"Vzz_1e21_V_per_m2": -10.0, "asymmetry": 0.0, "isotope": "177Hf", "quadrupole_coupling_size_MHz": 818, "highest_NQR_line_MHz": 175}, "In1": {"Vzz_1e21_V_per_m2": 11.4, "asymmetry": 0.0, "Vzz_axis": "along c", "isotope": "115In", "quadrupole_coupling_size_MHz": 213, "highest_NQR_line_MHz": 35.5}, "In2": {"Vzz_1e21_V_per_m2": 11.4, "asymmetry": 0.0, "Vzz_axis": "along c", "isotope": "115In", "quadrupole_coupling_size_MHz": 214, "highest_NQR_line_MHz": 35.6}, "In3": {"Vzz_1e21_V_per_m2": 12.9, "asymmetry": 0.11, "Vzz_axis": "at right angles to c", "isotope": "115In", "quadrupole_coupling_size_MHz": 240, "highest_NQR_line_MHz": 40.0}}}, "ground_state": {"method": "r²SCAN", "program": "dft", "energy_above_hull_meV_per_atom": 41, "magnetic_order": "none"}, "notes_on_the_results": {"notes": ["By Löwdin's projections, In1's p orbital along the axis of Vzz holds 0.54 electrons, and the two across it 0.68 each on average; In2's p orbital along the axis of Vzz holds 0.57 electrons, and the two across it 0.75 each on average; In3's p orbital along the axis of Vzz holds 0.55 electrons, and the two across it 0.72 each on average. These counts move charge from anions to cations, so they compare only between sites with like neighbours, and to about 0.03 electron. In our tests an imbalance of under 0.2 electron followed the gradient poorly.", "At La and Hf, a coarser mesh of k-points may change the gradient by up to a quarter, or by 0.04 × 10²¹ V/m² where it is small."]}, "run_times": {"this_property": ["r²SCAN single point with electric field gradients (8 atoms, 1,944 k-points): 18 s on 16 vCPUs (AMD EPYC).", "r²SCAN single point with electric field gradients (8 atoms, 968 k-points): 29 s on 4 vCPUs (AMD EPYC).", "r²SCAN single point (8 atoms, 486 k-points): 26 s on 4 vCPUs (AMD EPYC).", "Together these used 8.5 vCPU-minutes."]}}